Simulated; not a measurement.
{"formula": "Mn5V(PO4)6", "space_group": "P1", "property": "magnetic ground state among collinear orders", "method": {"name": "r²SCAN+U (U = 1.7 eV on Mn and 1 eV on V)", "program": "dft", "known_error": "On oxides and halides with a U in our tests, it told rightly whether a magnet has a net moment or is an antiferromagnet in 158 of 184, missed measured ordered moments by 0.3 μB on average, and gave an order to 10 of 11 that really have none. Its competing phases and elements may have used any of our builds. Put on one zero, their energies agreed within 0.13 meV per atom in nine of ten, but about one magnetic run in fifty ended in another state."}, "notes": ["The moments are spins alone, and a site's is that within a sphere whose radius is about 0.4 of its atom's shortest bond.", "A label such as Mn3 counts that element's sites, in the structure's order.", "In our tests on oxides, the gap in r²SCAN with a U missed measured ones by 0.5 eV on average, and was about as often too wide as too narrow.", "With a U, an order of the d orbitals can distort a crystal far more than it really does."], "caution": "Some of these results are doubtful; see the notes after them.", "structure": {"cell": {"a": 8.344, "b": 8.432, "c": 8.528, "alpha": 60.42, "beta": 61.22, "gamma": 89.98}, "sites": [["Mn", "1a", 0, 0, 0], ["Mn", "1a", 0.0672, 0.3502, 0.2964], ["Mn", "1a", 0.499, 0.4976, 0.007], ["Mn", "1a", 0.5671, 0.8534, 0.2906], ["Mn", "1a", 0.6382, 0.2082, 0.5865], ["V", "1a", 0.1356, 0.7133, 0.58], ["P", "1a", 0.3169, 0.8088, 0.0894], ["P", "1a", 0.3201, 0.3941, 0.7932], ["P", "1a", 0.3241, 0.1108, 0.4925], ["P", "1a", 0.8039, 0.8875, 0.515], ["P", "1a", 0.8161, 0.3139, 0.7968], ["P", "1a", 0.8294, 0.6107, 0.0716], ["O", "1a", 0.0038, 0.6839, 0.8446], ["O", "1a", 0.131, 0.8409, 0.1078], ["O", "1a", 0.1379, 0.2308, 0.9246], ["O", "1a", 0.1414, 0.0678, 0.6919], ["O", "1a", 0.3082, 0.6114, 0.1139], ["O", "1a", 0.3138, 0.4157, 0.9671], ["O", "1a", 0.3167, 0.7757, 0.2864], ["O", "1a", 0.3184, 0.2772, 0.3], ["O", "1a", 0.3214, 0.5897, 0.6274], ["O", "1a", 0.3301, 0.9416, 0.4635], ["O", "1a", 0.4981, 0.9658, 0.891], ["O", "1a", 0.5032, 0.3656, 0.6585], ["O", "1a", 0.5087, 0.1601, 0.4757], ["O", "1a", 0.6319, 0.3514, 0.9176], ["O", "1a", 0.6317, 0.7289, 0.7382], ["O", "1a", 0.6396, 0.5404, 0.1043], ["O", "1a", 0.7768, 0.9009, 0.3459], ["O", "1a", 0.8049, 0.1201, 0.9724], ["O", "1a", 0.8085, 0.7777, 0.102], ["O", "1a", 0.8267, 0.083, 0.4896], ["O", "1a", 0.8318, 0.3031, 0.6147], ["O", "1a", 0.8608, 0.4529, 0.235], ["O", "1a", 0.9958, 0.8506, 0.4787], ["O", "1a", 0.9972, 0.4723, 0.6831]], "relaxed_in": "r²SCAN+U (U = 1.7 eV on Mn and 1 eV on V)", "starting_structure": "a calculated one from the Materials Project"}, "values": {"magnetic_order": "ferrimagnetic", "kind_of_order_is_decided_in_this_method": true, "net_moment_μB_per_formula_unit": 2.0, "magnetisation_T": 0.054, "site_moments_μB": {"Mn3": 2.63, "Mn2": 4.22, "Mn5": -3.3, "Mn1": 3.3, "Mn4": -4.23, "V": -0.83, "O11": -0.04, "O15": 0.03}, "list_of_orders": [{"order": "the ground state's order (spins opposed in all of the Mn2–Mn5 pairs at 3.00 Å, none of the Mn4–V pairs at 3.00 Å and all of the Mn1–Mn4 pairs at 3.03 Å)", "energy_meV_per_magnetic_atom": -1.9}, {"order": "spins opposed in all of the Mn2–Mn5 pairs at 3.00 Å, all of the Mn4–V pairs at 3.00 Å and none of the Mn1–Mn4 pairs at 3.03 Å", "energy_meV_per_magnetic_atom": -0.7}, {"order": "spins opposed in all of the Mn2–Mn5 pairs at 3.00 Å, none of the Mn4–V pairs at 3.00 Å and none of the Mn1–Mn4 pairs at 3.03 Å", "energy_meV_per_magnetic_atom": -0.1}, {"order": "parallel spins", "energy_meV_per_magnetic_atom": 0}, {"order": "Mn opposed to V (spins opposed in none of the Mn2–Mn5 pairs at 3.00 Å, all of the Mn4–V pairs at 3.00 Å and none of the Mn1–Mn4 pairs at 3.03 Å)", "energy_meV_per_magnetic_atom": 1.6}]}, "ground_state": {"method": "r²SCAN+U", "program": "dft", "energy_above_hull_meV_per_atom": 41}, "notes_on_the_results": {"notes": ["By their coarse meshes of k-points, the list's energies can be several meV off.", "The crystal's relaxation began in space group R3 with 36 atoms in the primitive cell, and didn't keep that symmetry.", "Spins are opposed in all of the Mn2–Mn5 pairs at 2.99 Å and in none of the Mn4–V pairs at 3.00 Å.", "This is the lowest state found from 86 collinear starts. The list's distances and energies, per Mn or V atom, are from rougher runs with fewer k-points, on the structure relaxed from parallel spins. With the two compared states relaxed and with the full k-points, this state lies 2.2 meV per Mn or V atom below parallel spins. The list leaves out further states, from +0.7 up.", "The electrons with a U may settle in several states, and this is the lowest that a search found in this cell. The orbitals with a U have less symmetry than the starting structure, and the atoms were free to follow. A run that starts from free atoms' orbitals, with high parallel spins, ends instead in a metal. That lies 4 meV per atom above the lowest state that a search of the orbitals finds, with both on a starting guess that a learned potential had relaxed and DFT hadn't."]}}